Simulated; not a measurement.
{"title": "Diffusion of Nb through RuAl, by Ru vacancies", "series": ["Guests in RuAl, on the Ru site", "Nb in intermetallic compounds, on a host atom's site"], "method": "Plane-wave PAW DFT in our DFT code, in a neutral periodic cell of the ideal crystal, of fixed size, at 0 K, with no zero-point energy or spin–orbit coupling. The learned potential PET-MAD-S 1.6 proposed starting structures, and gives none of the values. r²SCAN relaxed them with quicker settings: a 2×2×2 k-mesh, a smearing of 0.2 eV, coarser grids, larger cores for a host's late metals, and plane waves that fade out around 390 eV. r²SCAN's energies are single points at those structures, on a 5×5×5 mesh (interpolated from a coarser one) with that cutoff at 450 eV and a search for lower electronic and magnetic states, and are extrapolated from a smearing of 0.1 eV to none. PBEsol, RPBE and optB86b-vdW gave single points on the coarse mesh, with spin only where r²SCAN has moments and with those structures stretched to each one's own lattice, and take r²SCAN's correction for the mesh.", "search": "The potential found 8 forms and tried 61 paths between them. r²SCAN then made 11 relaxations, screened the saddles that could matter by single points, and made 8 climbing-image elastic bands, from bent starts. No saddle's vibrations were calculated. The search allows one vacancy, within 5.4 Å of the guest, and at most one host atom on a wrong site, so it leaves out clusters of vacancies. This is diffusion through the perfect lattice, while in a real film grain boundaries are often much faster.", "definitions": "The migration barrier is the highest saddle of the lowest path found on which the guest can travel without end, over the defect's lowest form. The pair has to travel as a whole, so the vacancy must also get round the guest, or leave it and come back. A binding energy is positive where the two attract. The activation energies are the highest saddle over the lone guest on its site, with and without the cost of making the vacancy, and hold at low temperature while few guests are paired. But where a vacancy costs less than the binding energy, most guests on these sites are paired in equilibrium, so the one with equilibrium vacancies counts from the pair, and equals the migration barrier. Clusters aren't allowed for. A guest that prefers another sort of site has to pay that difference too. A removed host atom goes to a reservoir at either of two limits. Each is where the host meets that pure element (hexagonal close-packed Ru; face-centred cubic Al) or, if that comes first, where the other element's vacancies cost nothing. Each method has its own limits, which are named as in r²SCAN. These are outer bounds, which ignore antisites, the host's other compounds and any that the guest would form. A relaxation volume is by how much the defect would swell a free crystal, and directions are on the conventional cell's three axes.", "known_errors": "Against measurements, the main method's activation energies with equilibrium vacancies, taken at a pure element's chemical potential or midway between the two and not at these records' narrower limits, were 51% off on average (2.25 eV, and at worst 101% too high, for Mo in MoSi₂) for 10 cases in TiC, ZrC, NbC, NiAl, MoSi₂, TiSi₂, CoSi₂ and TiN, and 9 were too high. That misses our mark for the values. The other functionals erred alike. The cell's size and the search's limits explain a part. The rest, which wasn't tested, is probably that real samples are off stoichiometry, and diffuse by clusters of defects or along boundaries. So diffusion in a real film may be many decades faster. The barrier wasn't checked apart from the other terms. In tests, a final mesh 1.6 times as dense moved 9 barriers by 0.01 eV on average (0.4% of their size, and 0.03 eV at most), and 21 vacancies' formation energies by 0.03 eV on average (1.4% of their size, and 0.13 eV at most). Cells of twice the size moved 14 barriers by 0.09 eV on average (3.0% of their size, and 0.39 eV at most), and 12 vacancies' formation energies by 0.07 eV on average (2.3% of their size, and 0.29 eV at most). VASP in our DFT code's place moved 7 barriers by 0.01 eV on average (0.3% of their size, and 0.02 eV at most), and 4 vacancies' formation energies by 0.01 eV on average (0.3% of their size, and 0.02 eV at most). The search can miss a lower path or form. Of 53 routes that a test searched again, twice as hard and with other potentials, 4 ended with a saddle or a resting form over 0.1 eV lower, and 2 with one that much higher, by up to 23% of the barrier. Binding energies are less sure in proportion. The denser mesh moved 7 of them by 0.03 eV on average (9% of their size, and 0.06 eV at most), and the larger cells moved 10 by 0.04 eV (10%, and 0.14 eV at most).", "doubts": ["Some of these results are doubtful; see the notes after them."], "host": {"name": "RuAl", "structure": "CsCl type", "space_group": "Pm-3m (221)", "r²SCAN lattice constants, Å": [2.983, 2.983, 2.983], "r²SCAN bulk modulus, GPa": 220, "supercell": "108 sites, at least 12.66 Å from their images", "formation energy, eV per atom": {"r²SCAN": -0.71, "PBEsol": -0.63, "RPBE": -0.63, "optB86b-vdW": -0.63}, "r²SCAN mean Bader charges, e": {"Ru": -2.12, "Al": 2.12}, "r²SCAN chemical potentials, in eV from the pure elements'": {"Ru-rich": {"Ru": 0.0, "Al": -1.42}, "Al-rich": {"Ru": -1.42, "Al": 0.0}}}, "values": {"migration barrier, eV": {"PBEsol": 2.84, "RPBE": 2.58, "optB86b-vdW": 2.68}, "vacancy's formation energy, eV": {"against pure Ru": {"r²SCAN": 1.78, "PBEsol": 1.76, "RPBE": 1.62, "optB86b-vdW": 1.69}, "Ru-rich": {"r²SCAN": 1.78, "PBEsol": 1.76, "RPBE": 1.62, "optB86b-vdW": 1.69}, "Al-rich": {"r²SCAN": 0.35, "PBEsol": 0.51, "RPBE": 0.35, "optB86b-vdW": 0.44}}, "activation energy with equilibrium vacancies, eV": {"Ru-rich": {"PBEsol": 4.01, "RPBE": 3.66, "optB86b-vdW": 3.83}, "Al-rich": {"PBEsol": 2.84, "RPBE": 2.58, "optB86b-vdW": 2.68}}, "r²SCAN binding energy of a pair 5.17 Å apart, partly with the quicker settings, eV": -0.05, "the path's highest hop that moves the guest": {"in which": "an atom of Al moves 2.58 Å and the guest moves 2.5 Å", "its top over the lowest pair, eV": {"r²SCAN": 2.01, "PBEsol": 1.89, "RPBE": 1.76, "optB86b-vdW": 1.82}}, "directions": "That barrier is for travel in all three dimensions."}, "rates": {"about": "Each is log₁₀ of a rate in s⁻¹, as ν exp(−E/kT) with that functional's energy. ν is 3.8 THz, the frequency in a sine-shaped well of the limiting hop's r²SCAN height, length and mass. That leaves out the entropy and the number of equivalent hops, which can add two or more decades, and an error of 0.1 eV is 0.75 decades at 400 °C.", "one pair's passages over the highest saddle": {"100 °C": {"r²SCAN": -24.6, "PBEsol": -25.8, "RPBE": -22.2, "optB86b-vdW": -23.6}, "400 °C": {"r²SCAN": -8.0, "PBEsol": -8.7, "RPBE": -6.7, "optB86b-vdW": -7.5}, "800 °C": {"r²SCAN": -0.4, "PBEsol": -0.8, "RPBE": 0.5, "optB86b-vdW": -0.0}}}, "the lowest form, in r²SCAN": {"form": "The guest is on a site of Al, 0.11 Å from its centre. Empty or shared site: Ru (2.5 Å from the guest). An atom of Al (2.8 Å from the guest) stands on a site of Ru.", "guest's nearest atoms' distances, Å": {"Ru": [2.52, 2.58, 2.58, 2.61, 2.61, 2.63], "Al": [2.76, 2.94, 2.94, 3.0, 3.03, 3.12, 3.12]}, "guest's Bader charge, e": 1.18, "guest's Bader volume, Å³": 13.3, "guest's moment, μB": 0.0, "relaxation volume, Å³": 5.2, "atoms around the guest (x y z from it, Å)": "Ru 1.43 -1.50 -1.43; Ru -1.58 1.51 -1.37; Ru 1.37 1.51 1.58; Ru -1.57 -1.50 -1.44; Ru 1.44 -1.50 1.58; Ru -1.57 -1.42 1.57; Al -1.62 1.55 1.62; Al -0.09 0.00 -2.94; Al 2.94 0.00 0.09; Al -0.09 -3.00 0.09; Al 0.00 3.03 0.00; Al -0.01 -0.07 3.12; Al -3.12 -0.07 0.01"}, "the highest saddle, in r²SCAN": {"on a hop in which": "an atom of Ru moves 3.0 Å", "that atom's nearest atoms' distances, Å": {"Al": [2.33, 2.38, 2.39], "Nb": [2.39]}, "guest's nearest atoms' distances, Å": {"Ru": [2.39, 2.51, 2.52, 2.55, 2.57, 2.59], "Al": [2.81, 2.92, 2.97, 3.01, 3.07]}, "guest's Bader charge, e": 1.08, "guest's Bader volume, Å³": 13.0, "guest's moment, μB": 0.0, "relaxation volume, Å³": 11.3, "atoms around the guest (x y z from it, Å)": "Ru -0.09 1.67 -1.71; Ru 1.49 -1.41 1.44; Ru -1.56 -1.34 1.45; Ru 1.45 -1.38 -1.58; Ru 1.39 1.61 1.44; Ru -1.51 -1.38 -1.59; Al -1.59 1.65 1.62; Al -0.04 -2.92 -0.06; Al 2.97 0.11 -0.07; Al 0.04 0.02 3.01; Al -3.07 0.05 -0.14; Al 0.00 3.27 0.07; Al -0.03 -0.13 -3.27"}, "path": {"about": "Energies here are r²SCAN's with the quicker settings, over form A, which is the lowest with the final ones. These hops can be repeated without end, and each round advances the guest by 2.11 Å along [1 1 0] on average.", "forms": {"A": {"energy, eV": 0.0, "form": "The guest is on a site of Al, 0.11 Å from its centre. Empty or shared site: Ru (2.5 Å from the guest). An atom of Al (2.8 Å from the guest) stands on a site of Ru."}, "B": {"energy, eV": 0.06, "form": "The guest is on a site of Al, 0.09 Å from its centre. Empty or shared site: Ru (2.6 Å from the guest). An atom of Al (2.8 Å from the guest) stands on a site of Ru."}, "C": {"energy, eV": 0.74, "form": "The guest is on a site of Ru, 0.02 Å from its centre. Empty site: Ru (4.2 Å from the guest)."}}, "hops": [{"from": "A", "to": "B", "in which": "an atom of Ru moves 3.0 Å", "top, eV": 2.73}, {"from": "B", "to": "A", "in which": "an atom of Ru moves 3.0 Å", "top, eV": 2.73}, {"from": "A", "to": "C", "in which": "an atom of Al moves 2.58 Å and the guest moves 2.5 Å", "top, eV": 2.06}, {"from": "C", "to": "A", "in which": "an atom of Al moves 2.58 Å and the guest moves 2.5 Å", "top, eV": 2.06}, {"from": "A", "to": "A", "in which": "an atom of Al moves 2.55 Å and an atom of Al moves 2.55 Å", "top, eV": 1.78}]}, "notes_on_the_results": {"doubts": ["A host atom's hop limits the path, and atoms can take wrong sites well under its top. Cycles with two host atoms on wrong sites weren't tried, so the barrier is an upper bound.", "The host's atoms are arranged otherwise in the lowest pair than round the lone vacancy. The other methods take r²SCAN's choice for each, which may itself make their binding energies differ."]}, "run_times": ["r²SCAN relaxation of the perfect supercell, in our DFT code (108 atoms): 33 s on 16 vCPUs (AMD EPYC).", "r²SCAN single points at the full cutoff, on the fine mesh with a search for lower electronic states, and on the coarse mesh, in our DFT code, 8 runs (107 to 108 atoms): 848 to 2,655 s each on 16 vCPUs (AMD EPYC, Intel Xeon).", "single points in PBEsol, RPBE, optB86b-vdW, in our DFT code, 4 runs (107 to 108 atoms): 70 to 1,113 s each on 8 vCPUs (AMD EPYC, Intel Xeon).", "relaxations of a reference crystal or molecule in each functional, in our DFT code, 8 runs (1 to 2 atoms): 4 to 14 s each on 8 vCPUs (AMD EPYC).", "a search for forms and paths with the learned potential PET-MAD-S 1.6, which only proposes structures (107 atoms): 779 s on 8 vCPUs (AMD EPYC).", "a stretch of the search for the lowest path, which is many r²SCAN relaxations and elastic bands, in our DFT code, 2 runs (107 atoms): 1,443 to 2,961 s each on 16 vCPUs (AMD EPYC, Intel Xeon).", "a search for single sites' forms with the learned potential PET-MAD-S 1.6, which only proposes structures, 2 runs (107 to 108 atoms): 98 to 161 s each on 4 vCPUs (AMD EPYC, Intel Xeon).", "r²SCAN relaxations of one site, in our DFT code, 2 runs (107 to 108 atoms): 70 to 182 s each on 8 vCPUs (AMD EPYC)."]}